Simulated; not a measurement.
{"material": "Zn0.67Mg0.33O with Sn on 4.17% of the cation sites and compensating vacancies on 4.17% of the cation sites, stress-free", "series": ["Zn0.67Mg0.33O with 2 X on cation sites and 2 cation vacancies, in a cell of 48 formula units, stress-free: the element X changes", "Zn0.67Mg0.33O with n Sn on cation sites and n cation vacancies, in a cell of 48 formula units, stress-free: the number n changes"], "method": "Plane-wave PAW DFT in our DFT code, with static nuclei, in a neutral periodic cell of 48 formula units, Zn28Mg16Sn2O48. Structures were searched with the learned potential PET-MAD, which also proposed the steps, and relaxed on r²SCAN+rVV10's forces at the k-point (¼, ¼, ¼). Values in r²SCAN, PBEsol and LDA are each relaxed again in that functional, on its own lattice, and HSE06's are single points on the r²SCAN+rVV10 structures. Energies, gaps and charges are taken on four k-points that include Γ, after a search for lower electronic states, which also tries spin in the main method, and in the others if the gap is narrow. A gap is between the last filled and the first empty level there, a defect's included. The smooth cutoff is centred at 570 eV, or 510 eV in HSE06. The cell's size and c/a are free, and it keeps its hexagonal shape. The cations are in one fixed quasi-random arrangement. Coordinations are Hoppe's effective ones, with their weighted bond lengths. The dopants' and vacancies' sites aren't searched again in the reversed state, so it can differ in energy. Uniform reversal is a climbing elastic band on which the columns of atoms along c are held in step. The atoms are otherwise free. A barrier is its top over the starting state. That top wasn't tested for a second unstable direction, so a lower way may lie beside it. The polarisation is half the charge that a reversal moves along c, by Berry phases. Those phases, and the images' and the reversed state's energies, are at (¼, ¼, ¼). The steepest slope is the field along c at which the band's own path would run downhill throughout. Nothing is relaxed in a field, so it only estimates the intrinsic coercive field. Real films switch by nuclei and moving walls, at lower fields. The free path holds no atoms, and its barrier depends on the cell's size. It was searched with PET-MAD, on which its way between the saddles rests. The other methods have only the saddle that is highest in the main one.", "known_errors": ["The checks against measurements give mean differences, for r²SCAN+rVV10 unless another method is named. Our marks were set beforehand. A value's is in brackets, and changes between compositions or stresses have to be within 50% of their size, with 80% going the right way.", "The polarisation, against the remanent one of AlScN, AlBN, AlYN, AlGdN, GaScN and ZnMgO films: 7% off on 15 values (mark 10%); the changes are 37% off; 6 of 6 go the right way. This met our marks.", "The steepest slope of a uniform reversal's energy against its polarisation, in stress-free cells, against alloy films' coercive fields: 4.0 times as large on 9 values (mark 50%). This missed our marks. In clamped AlScN it's 6 times. Films switch by nuclei and moving walls.", "That slope's relative changes, against those of coercive fields: the changes are 39% off; 12 of 14 go the right way. This met our marks.", "Barriers have no measured values. Other dopants weren't checked, nor the effects of vacancies.", "VASP's r²SCAN+rVV10 differs by 1% on 6 barriers (of 228 meV per formula unit on average).", "In undoped crystals, on 24 barriers (of 409 meV per formula unit on average), the differences from the RPA are 3% for r²SCAN+rVV10, 4% for r²SCAN, 8% for PBEsol, 4% for LDA and 2% for HSE06.", "The free path is searched twice, the second time harder, and the lower sound one is kept. ", "Our DFT code warns that the Berry phases' mesh is coarse, but 2×2×4 k-points changed 7 polarisations by 0.2% at most.", "Another quasi-random arrangement of the dopants changed 12 uniform barriers by 4% on average, and 19 meV per formula unit at most."], "starting_state": {"r²SCAN+rVV10": {"a_A": 3.292, "c_A": 4.975, "c_over_a": 1.511, "mean_u": 0.4102, "least_and_most_buckling_of_a_column_A": [-0.08, 0.52], "volume_per_cation_site_A3": 23.35, "by_element": {"Zn": {"coordination": 4.0, "bond_A": 1.969, "bader_charge_e": 1.28}, "Mg": {"coordination": 4.0, "bond_A": 1.973, "bader_charge_e": 1.74}, "Sn": {"coordination": 4.8, "bond_A": 2.027, "bader_charge_e": 2.44}, "O": {"coordination": 3.9, "bond_A": 1.974, "bader_charge_e": -1.43}}}, "gap_eV": {"r²SCAN+rVV10": 1.81, "HSE06": 3.0}}, "uniform_reversal": {"by the layered hexagonal structure": {"motion": "Each buckled layer flattens, and buckles the other way.", "barrier_meV_per_formula_unit": {"r²SCAN+rVV10": 16.3, "r²SCAN": 21.8, "PBEsol": 22.9, "LDA": 20.7, "HSE06": 26.3}, "polarisation_uC_per_cm2": {"r²SCAN+rVV10": 67.4, "r²SCAN": 69.6, "PBEsol": 69.7, "LDA": 70.2}, "steepest_slope_as_a_field_there_and_back_MV_per_cm": {"r²SCAN+rVV10": [4.1, 5.6], "r²SCAN": [5.1, 7.2], "PBEsol": [5.2, 6.8], "LDA": [5.3, 6.5]}, "reversed_state's_energy_meV_per_formula_unit": {"r²SCAN+rVV10": -2.0, "r²SCAN": -4.3, "PBEsol": -3.6, "LDA": -1.7}, "r²SCAN+rVV10": {"anions'_mean_travel_against_the_cations_A": 0.989, "effective_charge_of_an_anion_over_that_travel_e": -1.99, "images": {"charge_switched_uC_per_cm2": [0.0, 5.9, 13.7, 24.0, 35.7, 57.5, 80.2, 97.0, 109.0, 118.2, 125.2, 130.7, 134.9], "energy_meV_per_formula_unit": [0.0, 1.8, 6.4, 11.5, 13.3, 8.9, 13.4, 16.4, 14.3, 9.6, 4.3, -0.1, -2.0], "largest_force_left_eV_per_A": 0.03}}, "top": {"r²SCAN+rVV10": {"a_A": 3.391, "c_A": 4.582, "c_over_a": 1.351, "mean_u": 0.5457, "least_and_most_buckling_of_a_column_A": [-0.27, 0.05], "volume_per_cation_site_A3": 22.81, "by_element": {"Zn": {"coordination": 4.0, "bond_A": 1.991, "bader_charge_e": 1.29}, "Mg": {"coordination": 4.3, "bond_A": 2.001, "bader_charge_e": 1.74}, "Sn": {"coordination": 4.5, "bond_A": 1.997, "bader_charge_e": 2.44}, "O": {"coordination": 4.0, "bond_A": 1.996, "bader_charge_e": -1.44}}}, "gap_eV": {"r²SCAN+rVV10": 2.02, "HSE06": 3.26}}}}, "lowest_free_path_found": {"search": "PET-MAD relaxed 10 paths, towards 1 reversed state. The one that was kept, by its r²SCAN+rVV10 top, began as the route by the layered hexagonal structure, taken as a moving front. It has 3 high summits in PET-MAD, of which r²SCAN+rVV10 refined 1.", "barrier_meV_per_formula_unit": {"r²SCAN+rVV10": 13.2, "r²SCAN": 16.4, "PBEsol": 17.6, "LDA": 15.6, "HSE06": 22.5}, "r²SCAN+rVV10": {"barrier_eV_per_cell": 0.63, "barrier_over_the_lowest_uniform_one": 0.81, "columns_at_the_top": {"under a fifth of the way": 1, "on their way": 23, "over four fifths of the way": 0}}, "top": {"r²SCAN+rVV10": {"a_A": 3.389, "c_A": 4.593, "c_over_a": 1.355, "mean_u": 0.5435, "least_and_most_buckling_of_a_column_A": [-0.29, 0.1], "volume_per_cation_site_A3": 22.84, "by_element": {"Zn": {"coordination": 4.0, "bond_A": 1.987, "bader_charge_e": 1.29}, "Mg": {"coordination": 4.3, "bond_A": 2.0, "bader_charge_e": 1.74}, "Sn": {"coordination": 4.6, "bond_A": 2.004, "bader_charge_e": 2.45}, "O": {"coordination": 4.0, "bond_A": 1.994, "bader_charge_e": -1.44}}}, "gap_eV": {"r²SCAN+rVV10": 2.03, "HSE06": 3.27}}}, "changes": {"from": "ZnO with Mg on 33.3% of the cation sites, stress-free", "the barrier to uniform reversal by the layered hexagonal structure, in meV per formula unit": {"r²SCAN+rVV10": -34.9, "r²SCAN": -38.0, "PBEsol": -36.4, "LDA": -35.7, "HSE06": -43.7, "methods_agree_on_the_sign": "yes"}, "the barrier on the lowest free path found, in meV per formula unit": {"r²SCAN+rVV10": -37.9, "r²SCAN": -43.4, "PBEsol": -41.7, "LDA": -40.7, "HSE06": -47.5, "methods_agree_on_the_sign": "yes", "note": "The two paths differ in kind, as only one has its rows in step at its top."}, "the polarisation that reverses by the layered hexagonal structure, in μC/cm²": {"r²SCAN+rVV10": -15.1, "r²SCAN": -12.6, "PBEsol": -12.9, "LDA": -14.7, "methods_agree_on_the_sign": "yes"}}, "r²SCAN+rVV10_structure_at_the_top_by_the_layered_hexagonal_structure": {"cell_A": [[10.172, 0.0, 0.0], [0.0, 11.745, 0.0], [0.0, 0.0, 9.164]], "fractional_positions": {"Zn": "0.0012 0.9967 0.9654; 0.1683 0.2569 0.9624; 0.0029 0.1638 0.2076; 0.9997 0.9996 0.4635; 0.1701 0.2435 0.4645; 0.0057 0.1668 0.7192; 0.1644 0.4192 0.6818; 0.1679 0.9161 0.2196; 0.1665 0.9218 0.7079; 0.3304 0.1657 0.2037; 0.4943 0.4218 0.2011; 0.4964 0.2534 0.4557; 0.3260 0.5005 0.9554; 0.5011 0.7487 0.9663; 0.4973 0.9159 0.2087; 0.4948 0.7529 0.4614; 0.5016 0.9168 0.7185; 0.8320 0.2462 0.9706; 0.6660 0.1667 0.2150; 0.6648 0.9977 0.4563; 0.8340 0.2414 0.4557; 0.6598 0.1655 0.7092; 0.6663 0.5071 0.9753; 0.8344 0.9161 0.2125; 0.6588 0.4980 0.4509; 0.8373 0.7498 0.4963; 0.6616 0.6715 0.7018; 0.8308 0.9219 0.7135", "Mg": "0.1690 0.4148 0.2433; 0.0093 0.5002 0.9759; 0.1587 0.7510 0.9359; 0.1636 0.7495 0.4961; 0.3298 0.9969 0.9607; 0.5020 0.2502 0.9708; 0.3356 0.0019 0.4670; 0.3359 0.1701 0.7221; 0.5003 0.4156 0.7253; 0.3336 0.6672 0.2109; 0.3401 0.5009 0.4706; 0.3352 0.6677 0.7154; 0.6686 0.9987 0.9705; 0.8332 0.4140 0.2106; 0.8368 0.7481 0.9410; 0.6638 0.6699 0.2238", "Sn": "0.9992 0.6652 0.2412; 0.8423 0.4223 0.7062", "O": "0.9993 0.9994 0.2373; 0.1664 0.2440 0.2376; 0.9994 0.1657 0.4943; 0.1818 0.4077 0.4680; 0.9993 0.0015 0.7400; 0.1677 0.2545 0.7379; 0.0013 0.1668 0.9812; 0.1734 0.4163 0.0111; 0.9976 0.4974 0.2133; 0.1713 0.7494 0.2558; 0.9980 0.6717 0.4586; 0.1675 0.9205 0.4817; 0.0079 0.4881 0.7629; 0.1779 0.7592 0.7267; 0.0006 0.6716 0.0137; 0.1660 0.9129 0.9948; 0.3350 0.0019 0.2402; 0.4974 0.2538 0.2238; 0.3392 0.1662 0.4983; 0.5034 0.4143 0.5029; 0.3342 0.0021 0.7369; 0.5032 0.2510 0.7507; 0.3331 0.1649 0.9770; 0.4995 0.4210 0.9725; 0.3383 0.5043 0.2479; 0.4968 0.7517 0.2348; 0.3353 0.6672 0.4922; 0.5012 0.9172 0.4910; 0.3320 0.5001 0.7277; 0.5004 0.7495 0.7419; 0.3269 0.6677 0.9842; 0.4983 0.9167 0.9845; 0.6655 0.9989 0.2275; 0.8357 0.2487 0.2344; 0.6626 0.1651 0.4810; 0.8176 0.4073 0.4926; 0.6659 0.0038 0.7481; 0.8311 0.2531 0.7394; 0.6677 0.1661 0.9920; 0.8320 0.4161 0.9836; 0.6667 0.4983 0.2305; 0.8295 0.7520 0.2472; 0.6627 0.6645 0.4745; 0.8311 0.9204 0.4865; 0.6730 0.5035 0.7433; 0.8200 0.7563 0.7299; 0.6709 0.6705 0.0008; 0.8352 0.9129 0.9880"}}, "run_times": ["one route's r²SCAN+rVV10 relaxations and elastic bands in our DFT code, with starts and steps from PET-MAD (94 atoms): 663 s on 8 vCPUs (AMD EPYC 9755).", "a search for paths with PET-MAD, and its r²SCAN+rVV10 saddles in our DFT code, 2 runs (94 atoms): 2,206 to 5,666 s each on 16 vCPUs (AMD EPYC 9755).", "r²SCAN+rVV10 single points in our DFT code, with a search for lower electronic states and Bader charges (94 atoms): 727 s on 8 vCPUs (AMD EPYC 9755).", "the phases, bands and saddle relaxed again in r²SCAN, in our DFT code, with steps from PET-MAD (94 atoms): 722 s on 8 vCPUs (AMD EPYC 9755).", "r²SCAN single points in our DFT code, with a search for lower electronic states (94 atoms): 176 s on 8 vCPUs (AMD EPYC 9755).", "the phases, bands and saddle relaxed again in PBEsol, in our DFT code, with steps from PET-MAD (94 atoms): 746 s on 8 vCPUs (AMD EPYC 9755).", "PBEsol single points in our DFT code, with a search for lower electronic states (94 atoms): 146 s on 8 vCPUs (AMD EPYC 9755).", "the phases, bands and saddle relaxed again in LDA, in our DFT code, with steps from PET-MAD (94 atoms): 613 s on 8 vCPUs (AMD EPYC 9755).", "LDA single points in our DFT code, with a search for lower electronic states (94 atoms): 139 s on 8 vCPUs (AMD EPYC 9755).", "HSE06 single points in our DFT code, with a search for lower electronic states (94 atoms): 43 s on one H100.", "r²SCAN+rVV10 single points in our DFT code, with a search for lower electronic states and Berry phases (94 atoms): 254 s on 8 vCPUs (Intel Xeon 6975P-C).", "r²SCAN single points in our DFT code, with a search for lower electronic states and Berry phases (94 atoms): 263 s on 8 vCPUs (AMD EPYC 9755).", "PBEsol single points in our DFT code, with a search for lower electronic states and Berry phases (94 atoms): 190 s on 8 vCPUs (AMD EPYC 9755).", "LDA single points in our DFT code, with a search for lower electronic states and Berry phases (94 atoms): 166 s on 8 vCPUs (AMD EPYC 9755)."]}